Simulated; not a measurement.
{"formula": "TbMoO4F", "space_group": "P2_1/c", "property": "band gap", "method": {"name": "HSE06, without phonons or spin–orbit coupling", "program": "our DFT code"}, "notes": ["HSE06's band edges were sought on its k-mesh, at points where the ground state's bands lie at or near their edges, and where its own levels pointed to a narrower gap. So a place that symmetry doesn't fix is usually taken from those bands, and is only rough.", "Real 4f levels can lie within the gap, and absorb light below it.", "Coordinates of k are in the reciprocal axes of the conventional cell.", "The remaining notes are on the crystal's structure and ground state.", "Tb is calculated as trivalent, with its 4f electrons held in the core, so their moment and levels are left out. Its PAW file is pslibrary's, regenerated with an added f projector that was set by agreement with VASP."], "structure": {"cell": {"a": 5.217, "b": 12.321, "c": 6.674, "beta": 113.07}, "sites": [["Tb", "4e", 0.1386, 0.0516, 0.3], ["Mo", "4e", 0.422, 0.1432, 0.8706], ["O", "4e", 0.1931, 0.0657, 0.9614], ["O", "4e", 0.264, 0.6535, 0.4079], ["O", "4e", 0.3079, 0.2242, 0.2935], ["O", "4e", 0.495, 0.0693, 0.6644], ["F", "4e", 0.0453, 0.5987, 0.9622]], "relaxed_in": "r²SCAN", "starting_structure": "a calculated one from the Materials Project"}, "values": {"band_gap_eV": 5.28, "gap_type": "indirect", "valence_top_at": "zone-boundary point k = (0.5, 0, 0)", "conduction_bottom_at": "zone-boundary point k = (0, 0.5, 0.5)", "least_direct_gap_eV": 5.4, "least_direct_gap_at": "near k = (0.09, 0.11, −0.48)"}, "ground_state": {"method": "r²SCAN", "program": "our DFT code", "energy_above_hull_meV_per_atom": 0, "band_gap_eV": 4.19, "magnetic_order_without_4f_moments": "none"}, "notes_on_the_results": {"notes": ["The remaining notes are on the crystal's structure and ground state.", "Tb's filled 4f level can really lie above the anions' bands, and narrow the gap greatly. Tb₂O₃'s measured optical gap is 3.8 eV (quoted by Gillen et al., arXiv:1208.0503), while in our test HSE06 gave 5.1 with Tb's 4f shell frozen."], "on_the_method": {"known_error": "In our tests on 35 oxides of early transition metals to which it gave over 4 eV, HSE06's gap was always wider than the measured one, mostly an edge of absorption, by 1.0 eV on average."}}, "run_times": {"this_property": ["Our DFT code, HSE06 single point with band energies (28 atoms, 12 k-points, bands at 7 k-points): 3.8 min on 16 vCPUs (AMD EPYC)."]}}